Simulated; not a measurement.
{"formula": "BiGaCrO5", "space_group": "C2/c", "property": "magnetic ground state among collinear orders", "method": {"name": "r²SCAN+U (U = 1 eV on Cr)", "program": "dft", "known_error": "On oxides and halides with a U in our tests, it told rightly whether a magnet has a net moment or is an antiferromagnet in 158 of 184, missed measured ordered moments by 0.3 μB on average, and gave an order to 10 of 11 that really have none. Its competing phases and elements may have used one too. Put on one zero, their energies agreed within 0.13 meV per atom in nine of ten, but about one magnetic run in fifty ended in another state."}, "notes": ["The moments are spins alone, and a site's is that within a sphere whose radius is about 0.4 of its atom's shortest bond.", "A label such as O1 counts that element's sites, in the structure's order.", "The values with spin–orbit coupling rest on a further run, with no atom moved and the spins started along c. All the others leave it out.", "The polarisation is averaged over about 0.1 eV."], "caution": "Some of these results are doubtful; see the notes after them.", "values": {"magnetic_order": "ferromagnetic", "kind_of_order_is_decided_in_this_method": true, "net_moment_μB_per_formula_unit": 2.0, "magnetisation_T": 0.24, "site_moments_μB": {"Cr": 1.89, "O1": -0.22, "O2": -0.03, "O3": -0.03}, "spin_polarisation_at_fermi_level_percent": 100, "whole_band_gap_of_the_insulating_spin_eV": 2.34, "with_spin_orbit": {"sizes_of_spin_moments_μB": {"Cr": 1.89, "O": {"from": 0.03, "to": 0.22}}, "net_spin_moment_μB_per_formula_unit": 1.99}, "without_it_on_the_same_k_points": {"sizes_of_spin_moments_μB": {"Cr": 1.88, "O": {"from": 0.03, "to": 0.21}}, "net_spin_moment_μB_per_formula_unit": 2.0}, "list_of_orders": [{"order": "parallel spins", "energy_meV_per_magnetic_atom": 0}, {"order": "spins opposed in none of the Cr–Cr pairs at 3.53 Å and 1/4 at 5.57 Å", "energy_meV_per_magnetic_atom": 22}, {"order": "spins opposed in none of the Cr–Cr pairs at 3.53 Å and half at 5.57 Å", "energy_meV_per_magnetic_atom": 42}, {"order": "spins opposed in none of the Cr–Cr pairs at 3.53 Å and all at 5.57 Å", "energy_meV_per_magnetic_atom": 64}, {"order": "spins opposed in all of the Cr–Cr pairs at 3.53 Å and all at 5.57 Å", "energy_meV_per_magnetic_atom": 130}]}, "structure": {"cell": {"a": 6.667, "b": 8.931, "c": 7.068, "beta": 113.49}, "sites": [["Bi", "4e", 0, 0.3291, 0.25], ["Ga", "4e", 0, 0.6826, 0.25], ["Cr", "4a", 0, 0, 0], ["O", "4e", 0, 0.0615, 0.25], ["O", "8f", 0.1028, 0.2049, 0.5923], ["O", "8f", 0.193, 0.4512, 0.9254]], "relaxed_in": "r²SCAN+U (U = 1 eV on Cr)", "starting_structure": "a calculated one from the Alexandria database"}, "ground_state": {"method": "r²SCAN+U", "program": "dft", "energy_above_hull_meV_per_atom": 92}, "notes_on_the_results": {"notes": ["By their coarse meshes of k-points, the list's energies can be several meV off.", "The pairs that O bridges at over 140° are Cr–O–Cr at 3.53 Å (145°).", "This is the lowest state found from 16 collinear starts. The list's distances and energies, per Cr, are from rougher runs with fewer k-points, on the structure relaxed from parallel spins. An order that turns over less often, as with two layers up and two down, or unevenly, as with one spin in four, lies closer to parallel spins, at +22 meV per Cr in the rougher runs, but isn't counted as the best other state. The list leaves out further states, from +78 up.", "The electrons with a U may settle in several states, and this is the lowest that a search found in this cell.", "It is a half-metal, with its gap in the minority spin.", "The crystal comes out as a metal with its U, which suits insulators: a U favours moments, and an order of charges or orbitals that would open a gap can be missed."]}}